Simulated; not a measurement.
{"material": "amorphous Al₆₉Si₃₁ oxynitride with 32% N", "nominal_atomic_percent": {"Al": 28.43, "N": 18.81, "O": 39.98, "Si": 12.77}, "how_its_cells_were_made": "The learned potential PET-MAD-S 1.6 cooled 6 melts of about 102 atoms (starting temperature 3900 to 4200 K) at 85 to 93 K/ps, with its pressure corrected to DFT's, to 45% of their starting temperature, and then to 300 K in a few ps. VASP, in r²SCAN+rVV10 without spin, then relaxed each glass's atoms and volume at 0 K. Springs kept the hot anions from pairing. So fast a quench leaves more disorder than a real glass has, and the composition may really crystallise or unmix.", "cell": "Number 3 of 6. One cell's values scatter about the glass's.", "atoms_in_the_cell": {"Al": 29, "N": 19, "O": 41, "Si": 13}, "structure": {"method": "A learned potential's quench, last relaxed in r²SCAN+rVV10 by our DFT code.", "cubic_cell_side_angstrom": 10.367, "positions_angstrom": {"Al": [[8.09, 2.66, 6.6], [7.19, 6.02, 2.58], [3.82, 1.1, 9.12], [0.16, 4.38, 8.29], [7.1, 8.08, 8.33], [2.25, 8.32, 3.9], [3.06, 9.19, 0.86], [6.46, 8.37, 5.65], [6.13, 0.5, 7.43], [4.9, 10.19, 3.05], [3.21, 5.62, 9.02], [4.14, 9.7, 6.21], [1.19, 9.35, 6.5], [8.79, 4.8, 0.79], [5.71, 9.72, 10.35], [8.94, 4.32, 4.01], [3.0, 8.61, 8.54], [4.05, 6.57, 6.17], [4.1, 2.86, 2.23], [0.09, 9.33, 9.69], [8.3, 7.79, 0.73], [0.39, 2.23, 6.28], [0.73, 6.44, 9.89], [1.79, 1.19, 1.15], [9.44, 2.14, 9.51], [7.77, 0.37, 1.44], [9.18, 8.19, 3.98], [0.17, 9.71, 2.37], [2.7, 3.96, 6.17]], "N": [[7.82, 0.92, 6.98], [7.41, 6.02, 0.58], [5.97, 9.04, 7.29], [8.84, 8.58, 7.74], [0.57, 7.97, 3.08], [3.92, 1.44, 3.58], [5.22, 8.97, 4.48], [3.55, 8.78, 2.54], [5.68, 1.04, 9.28], [1.28, 0.78, 2.82], [9.37, 10.02, 3.92], [1.61, 4.74, 9.57], [8.07, 4.12, 2.37], [6.11, 10.14, 1.7], [2.39, 9.76, 5.11], [3.47, 6.83, 4.38], [5.05, 0.96, 6.06], [9.26, 2.62, 4.99], [5.75, 2.68, 1.4]], "O": [[4.27, 3.48, 5.66], [3.38, 10.3, 7.9], [0.34, 7.84, 5.98], [8.35, 7.44, 2.52], [2.37, 7.17, 9.54], [3.32, 0.6, 0.44], [7.49, 5.33, 4.38], [8.01, 7.95, 5.18], [9.57, 0.38, 9.03], [5.64, 6.76, 2.69], [7.14, 8.7, 10.0], [7.94, 1.75, 0.15], [9.52, 2.79, 7.73], [8.05, 1.59, 2.76], [5.86, 6.52, 5.98], [6.82, 6.34, 8.41], [6.62, 3.79, 9.45], [9.89, 7.75, 10.2], [0.05, 0.4, 6.61], [1.84, 2.0, 5.31], [4.73, 5.54, 9.83], [9.42, 3.94, 9.78], [2.59, 2.91, 1.26], [8.68, 5.95, 6.53], [10.12, 5.52, 3.77], [4.22, 8.8, 9.93], [1.2, 3.64, 7.04], [2.07, 4.67, 4.73], [3.45, 8.04, 6.91], [9.16, 9.73, 1.17], [7.04, 4.01, 6.56], [10.27, 5.77, 1.16], [1.28, 9.64, 0.69], [0.81, 2.07, 10.22], [3.34, 5.37, 7.24], [4.13, 4.4, 3.0], [6.23, 2.69, 4.09], [3.16, 2.69, 9.04], [0.03, 6.2, 8.17], [2.07, 5.85, 2.36], [1.24, 9.07, 8.3]], "Si": [[6.37, 2.36, 10.19], [2.07, 3.25, 10.09], [4.65, 7.72, 3.43], [7.18, 5.51, 5.99], [8.99, 1.2, 4.07], [9.62, 7.21, 7.04], [6.91, 2.9, 2.62], [0.52, 6.3, 2.6], [6.34, 5.45, 9.69], [2.98, 5.32, 3.61], [2.29, 0.91, 4.19], [4.88, 2.18, 4.97], [9.04, 10.27, 7.49]]}}, "density": {"method": "The volume that VASP's r²SCAN+rVV10 gave after the learned potential's quench.", "known_error": "It was 4% from the measured density (root mean square) in 45 oxide glasses and dense films.", "g_per_cm3": 3.08}, "thermal_conductivity": {"method": "Calculated by the harmonic theory of Allen and Feldman, in r²SCAN+rVV10 without spin, by our plane-wave PAW DFT code. That relaxed the cell's atoms again at its volume, to 0.003 eV/Å, and found its force constants by perturbation theory, at 500 eV and Γ. They were interpolated to 4×4×4 wavevectors, with the long-ranged forces of the Born charges. A mode's diffusivity sums its couplings to the others by the heat flux, and we gave that sum's delta function a Gaussian's standard deviation of 1.6 meV, which is four spacings of the lower half of the modes. The modes have Bose–Einstein statistics, and the structure is frozen at every temperature. Anharmonicity, the long free paths of sound waves, any electrons' heat and a film's interfaces are left out.", "known_error": "It usually reads low, and it failed its check on films. For about 55 bulk oxide glasses at room temperature, it gave a median 0.8 of the measured value, and 0.65 to 1.1 for eight in ten. About a quarter of those were measured as diffusivities, which we multiplied by our own heat capacities. For 19 oxide and nitride films the median was 0.8 too, but that range was 0.5 to 1.6, and it predicted the changes between one laboratory's films no better than assuming none. In–Zn and In–Ga–Zn oxides read 0.45 to 0.75, and no oxide of Hf or Zr could be checked. Other temperatures are nearly unchecked, and the cold values can be much lower still, as Si₃N₄'s was at 100 K.", "cautions": ["Some of these results are doubtful; see the notes after them."], "at_300_k_w_per_m_k": 1.41, "along_x_y_and_z_at_300_k_w_per_m_k": [1.37, 1.43, 1.43], "by_temperature_w_per_m_k": {"100 K": 0.528, "150 K": 0.848, "200 K": 1.09, "250 K": 1.28, "300 K": 1.41, "400 K": 1.58, "500 K": 1.68, "600 K": 1.75}, "notes_on_the_results": {"cautions": ["In this cell, halving or doubling the Gaussian changes the value at 100 K by 11%."]}}, "dielectric_response": {"method": "Perturbation theory in r²SCAN+rVV10 by our DFT code, on a shifted 2×2×2 mesh, with the ions' part from the harmonic modes at Γ. One soft mode can dominate that part in a cell.", "known_error": "These weren't themselves checked against measurements. In 356 oxide cells both constants were a median 2% above those of a method in VASP, whose static constant erred by about 25% against measured oxides. That one was 1.6 to 1.8 times too high for five of nine films with much La or Zr, and only 0.4 to 0.6 of the four highest measured constants, those of Nb₂O₅, SrTa₂O₆, LaLuO₃ and a bismuth borate.", "electronic_dielectric_constant": 3.23, "static_dielectric_constant": 9.08, "mean_born_charges_e": {"Al": 2.78, "N": -2.25, "O": -1.94, "Si": 3.21}}, "run_times": ["r²SCAN+rVV10 relaxation, perturbation theory with a field and Allen–Feldman sums in our DFT code (102 atoms): 385 s on 16 vCPUs (AMD EPYC)."]}